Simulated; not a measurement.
{"formula": "BiFeO3", "space_group": "R3c", "property": "relaxed structure and ground state", "method": {"name": "r²SCAN", "program": "VASP 6.6.1", "in_general": "The crystal is relaxed with density functional theory in VASP, a plane-wave PAW code, using r²SCAN, a meta-GGA functional, with spin. DFT starts from a learned potential's guess (PET-MAD or PET-OMat) where that lies near the starting structure, and from the starting structure too where the guess goes far. A few collinear magnetic orders are tried wherever a moment survives, and the relaxation keeps the starting symmetry unless such an order lowers it. All this is at 0 K, for perfectly ordered crystals, without zero-point energy, spin–orbit coupling, a Hubbard U or long-range dispersion forces. VASP gives the energies, forces and stresses, and our own optimiser moves the atoms and the cell, with the stress corrected for the finite cutoff.", "caveats": ["Spin–orbit coupling, which is left out, may narrow this gap. In our tests on 266 insulators with bismuth, pooled over methods from PBE and r²SCAN to hybrids and G₀W₀, it took 0.45 eV off the gap in the median, and up to 1.7."]}, "values": {"volume_Å3_per_atom": 12.43, "density_g_per_cm3": 8.36, "formation_energy_eV_per_atom": -1.484, "cohesive_energy_eV_per_atom": 4.55, "band_gap_eV": 1.93, "least_direct_gap_eV": 1.96, "magnetic_order": "antiferromagnetic", "net_spin_moment_μB_per_formula_unit": 0.0, "largest_atomic_spin_moment_μB": 3.75}, "structure": {"cell": {"a": 5.575, "c": 13.854}, "sites": [["Bi", "6a", 0, 0, 0], ["Fe", "6a", 0, 0, 0.2223], ["O", "18b", 0.1085, 0.3509, 0.286]], "relaxed_in": "r²SCAN", "starting_structure": "a measured one from the Crystallography Open Database", "before_relaxation": {"space_group": "R3c", "cell": {"a": 5.579, "c": 13.869}, "sites": [["Bi", "6a", 0, 0, 0], ["Fe", "6a", 0, 0, 0.2202], ["O", "18b", 0.1136, 0.3514, 0.2852]]}}, "measured": ["Measured at 298 K: a = 5.579 Å and c = 13.869 Å (Palewicz et al., Acta Crystallographica B, 2007; COD 2102909). The relaxed volume is 0.2% smaller. In the measured cell, the relaxed fractional coordinates put every atom within 0.03 Å of its measured place."], "notes_on_the_results": {"notes": ["Relaxed BiFeO₃: space group R3c, 10 atoms in the primitive cell, 12.43 Å³ per atom, 8.36 g/cm³", "Neighbours: Bi has 6 O (3 at 2.28 and 3 at 2.50 Å). Fe has 6 O (3 at 1.95 and 3 at 2.12 Å) [FeO₆ octahedron, angles 80 to 101°]. O has 2 Fe at 1.95 and 2.12 Å and 2 Bi at 2.28 and 2.50 Å. The shortest Bi–Fe distance is 3.08 Å, Bi–Bi 3.96 Å and Fe–Fe 3.96 Å.", "Formation energy: −1.484 eV per atom, from rhombohedral Bi (space group R-3m), ferromagnetic bcc Fe (space group Im-3m) and O₂ molecules.", "Magnetism: antiferromagnetic, with no net moment. Spins are opposed in all of the Fe–Fe pairs at 3.96 Å and in none at 5.58 Å. The spins form alternating (001) layers, 2.3 Å apart. The pairs that O bridges at over 140° are Fe–O–Fe at 3.96 Å (154°), all opposed. The moments within atomic spheres, whose radii are about 0.4 of each atom's shortest bond and so grow with it, are Fe ±3.75, O ±0.07 μB.", "This is the lowest state found from seven collinear starts. On the structure relaxed from parallel spins, rougher runs with fewer k-points give the states these energies in meV per Fe, by the share of Fe–Fe pairs that are opposed: this order (all at 3.98 Å and none at 5.60 Å), −266; 2/3 at 3.98 Å and 2/3 at 5.60 Å, −191; half at 3.98 Å and 2/3 at 5.60 Å, −150; half at 3.98 Å and none at 5.60 Å, −144; parallel, 0. With each relaxed and with the full k-points, this state lies 281 meV per Fe below parallel spins. The list leaves out further states, from −103 up.", "Band gap (r²SCAN): 1.93 eV, indirect, from a point near k = (0.11, 0.17, 0.78) to the zone-boundary point k = (0, 0, 1.5). The least direct gap is 1.96 eV, at a point near k = (0.02, 0, 1.33). Spin–orbit coupling, which is left out, may narrow this gap. In our tests on 266 insulators with bismuth, pooled over methods from PBE and r²SCAN to hybrids and G₀W₀, it took 0.45 eV off the gap in the median, and up to 1.7. Here k is in the reciprocal axes of the conventional cell."]}, "run_times": {"this_calculation": ["VASP, r²SCAN single point, 8 runs: from 78 s (10 atoms, 4×4×4 k-mesh, light settings) to 17 min (20 atoms, 32 k-points, spin-polarised, light settings) on 4 vCPUs (Intel Xeon), summing to 57 min.", "VASP, r²SCAN single point, 3 runs (spin-polarised): from 2.2 min (10 atoms, 196 k-points) to 7.5 min (20 atoms, 32 k-points, light settings) on 16 vCPUs (AMD EPYC), summing to 14 min.", "The learned potential PET-OMat, finite-difference Hessian to precondition DFT's relaxation, 2 runs (10 atoms): 9 to 10 s each on 4 vCPUs (AMD EPYC).", "VASP, r²SCAN relaxation, 2 runs (10 atoms, spin-polarised, 3 steps): 4.5 min (50 k-points) and 5.6 min (108 k-points) on 16 vCPUs.", "VASP, r²SCAN single point with band energies (10 atoms, 196 k-points, bands at 197 k-points, spin-polarised): 14 min on 16 vCPUs (AMD EPYC).", "Together these used 14 vCPU-hours."]}}